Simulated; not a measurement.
{"formula": "CsCu2NbTe4", "space_group": "Pna2_1", "property": "band gap", "method": {"name": "HSE06, without phonons or spin–orbit coupling, but for the values that name the coupling", "program": "dft", "known_error": "In our tests on nine compounds of Cu with an early transition metal, HSE06 was usually too wide, by 0.3 eV on average, and in two such oxides of Ag it was within 0.25."}, "notes": ["HSE06's band edges were sought on its k-mesh, at points where the ground state's bands lie at or near their edges, and where its own levels pointed to a narrower gap. So a place that symmetry doesn't fix is usually taken from those bands, and is only rough.", "The change that spin–orbit coupling makes to the gap is from HSE06 made self-consistent with it.", "Coordinates of k are in the reciprocal axes of the conventional cell."], "values": {"band_gap_eV": 1.63, "gap_type": "indirect", "valence_top_at": "zone-boundary point k = (0, 0.5, 0.5)", "conduction_bottom_at": "near k = (0.33, 0, 0)", "least_direct_gap_eV": 1.73, "least_direct_gap_at": "Γ", "band_gap_with_spin_orbit_eV": 1.55, "least_direct_gap_with_spin_orbit_eV": 1.7}, "structure": {"cell": {"a": 8.206, "b": 20.646, "c": 5.987}, "sites": [["Cs", "4a", 0.2026, 0.0617, 0], ["Cu", "4a", 0.0391, 0.7528, 0.2455], ["Cu", "4a", 0.2049, 0.3526, 0.2534], ["Nb", "4a", 0.2039, 0.3532, 0.7534], ["Te", "4a", 0.0344, 0.8562, -0.0015], ["Te", "4a", 0.0553, 0.6505, -0.0026], ["Te", "4a", 0.1915, 0.4561, 0.0084], ["Te", "4a", 0.2107, 0.2487, 0.0112]], "relaxed_in": "r²SCAN+rVV10", "starting_structure": "a calculated one from the Materials Project"}, "ground_state": {"method": "r²SCAN+rVV10", "program": "dft", "energy_above_hull_meV_per_atom": 0, "band_gap_eV": 1.18, "band_gap_with_spin_orbit_eV": 1.12, "magnetic_order": "none"}, "run_times": {"this_property": ["HSE06 single point with band energies, 3 runs (32 atoms): from 68 s (6 k-points, bands at 2 k-points) to 3.7 min (9 k-points, bands at 7 k-points) on 32 vCPUs, summing to 6.8 min.", "HSE06+SOC single point with band energies (32 atoms, 6 k-points, bands at 2 k-points): 15 min on 32 vCPUs (Intel Xeon).", "Together these used 12 vCPU-hours."]}}